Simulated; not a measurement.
{"formula": "Ta4MoSe10", "space_group": "Cm", "property": "plasma frequency and Fermi velocity", "method": {"name": "r²SCAN+rVV10", "program": "The DFT code and BoltzTraP2 26.3.1", "known_error": "In our tests on 28 metals, its plasma frequencies missed the measured ones by 13% in the median and were mostly too high, most of all in the magnets Fe and FeSn, at 1.7 and 2.6 times the measured."}, "notes": ["BoltzTraP2 interpolated the bands from 514 irreducible k-points. The sums over the Fermi surface are at 300 K, without spin–orbit coupling. The plasma frequency is Drude's, unscreened. All electrons are taken to have one mean free path λ, which isn't calculated. Correlations that make electrons heavier are left out.", "These are the figures of the magnetic order that is given, and can change much with that order.", "The remaining notes are on the crystal's structure and ground state.", "The magnetic orders were compared without spin–orbit coupling, which is strong on Ta, and can change which is lowest.", "r²SCAN+rVV10 can give a metal moments that are too large, or that the real one lacks, and can choose the wrong order."], "caution": "Some of these results are doubtful; see the notes after them.", "structure": {"cell": {"a": 18.92, "b": 3.425, "c": 10.226, "beta": 97.54}, "sites": [["Ta", "2a", 0, 0, 0], ["Ta", "2a", 0.1911, 0, 0.6187], ["Ta", "2a", 0.3942, 0, 0.2101], ["Ta", "2a", 0.7934, 0, 0.4131], ["Mo", "2a", 0.5932, 0, 0.8148], ["Se", "2a", 0.1328, 0, 0.9966], ["Se", "2a", 0.1907, 0, 0.3626], ["Se", "2a", 0.328, 0, 0.6012], ["Se", "2a", 0.3947, 0, 0.9584], ["Se", "2a", 0.5292, 0, 0.1934], ["Se", "2a", 0.5905, 0, 0.5633], ["Se", "2a", 0.7278, 0, 0.8028], ["Se", "2a", 0.7916, 0, 0.1583], ["Se", "2a", 0.9295, 0, 0.3979], ["Se", "2a", 0.9934, 0, 0.7527]], "relaxed_in": "r²SCAN+rVV10", "starting_structure": "a calculated one from the Alexandria database"}, "values": {"plasma_frequency_eV": 1.18, "rms_fermi_velocity_1e5_m_per_s": 2.57, "resistivity_times_mean_free_path_1e-16_ohm_m2": 102, "lowest_plasma_frequency_eV": 1.05, "highest_plasma_frequency_eV": 1.34, "resistivity_times_mean_free_path_along_best_axis_1e-16_ohm_m2": 88.1, "resistivity_times_mean_free_path_along_worst_axis_1e-16_ohm_m2": 142, "spin_polarisation_of_current_percent": 59}, "ground_state": {"method": "r²SCAN+rVV10", "program": "dft", "energy_above_hull_meV_per_atom": 3, "magnetic_order": "ferromagnetic", "kind_of_order_is_decided_in_this_method": false}, "notes_on_the_results": {"notes": ["The plasma frequency is 1.34 eV at 14° from [10−1], 1.13 along b and 1.05 at 19° from [101], with a root mean square of 1.18.", "The resistivity times λ is 88.1 × 10⁻¹⁶ Ω m² at 15° from [10−1], 89.9 along b and 142 at 18° from [101], with a harmonic mean of 102.", "The mean plasma frequency is 1.05 eV for the majority spin and 0.54 eV for the minority spin, which add in squares. In these sums the two spins have 0.11 and 0.07 states per eV and atom, with root-mean-square velocities of 2.95 and 1.85 × 10⁵ m/s. With one relaxation time, the current's spin polarisation is 59%, in favour of the majority spin.", "In this method it has few carriers, whose number rests on a slight overlap of the bands, so these figures are only rough.", "The remaining notes are on the crystal's structure and ground state.", "The magnetic order is undecided, since the lowest states are too close to rank with confidence."]}, "run_times": {"this_property": ["r²SCAN+rVV10 single point with band energies, 5 runs (15 atoms, 320 k-points, spin-polarised): from 88 s (bands at 69 k-points) to 4.0 min (bands at 320 k-points) on 16 vCPUs (AMD EPYC), summing to 14 min.", "BoltzTraP2, band interpolation and Boltzmann transport, 3 runs (15 atoms): from 3 s (9 bands, 69 irreducible k-points) to 3 s (11 bands, 514 irreducible k-points) on 4 vCPUs (Intel Xeon), summing to 9 s.", "Together these used 3.7 vCPU-hours."]}}